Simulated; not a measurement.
{"formula": "Sb4O4(SO4)(OH)2", "space_group": "Pca2_1", "property": "point defect", "of": {"defect": "Sb vacancy", "site": ["Sb", "4a", 0.1032, 0.4124, 0.1586]}, "method": {"name": "HSE06 supercell at one k-point, with the atoms held where r²SCAN left them after a search in PBEsol, and corrected for its size", "program": "VASP 6.6.1, with our DFT code for the band gap and the permittivities, and pydefect 0.10.1 for the correction", "known_error": "This sort of defect wasn't checked systematically, but donors' levels deeper than 0.1 eV were 0.3 eV from measured ones on average, and anion vacancies' 0.5 eV; it binds localised holes less deeply than our study in r²SCAN, by up to 2 eV in the widest gaps."}, "notes": ["At the higher charges, the vacancy's holes can bond the anions around it in many ways. So further starting structures brought those anions together, or moved one towards the empty site. The most promising new structures, if any, were also relaxed in r²SCAN, and count where it finds them clearly lower. A still lower one isn't ruled out.", "Only the nearest neighbours are listed, so longer bonds may be left out.", "The remaining notes are on the crystal's structure and ground state.", "The gap in r²SCAN is typically 20 to 30% too narrow, by our tests."], "caution": "Some of these results are doubtful; see the notes after them.", "structure": {"cell": {"a": 5.803, "b": 11.308, "c": 15.024}, "sites": [["Sb", "4a", 0.0209, 0.1382, 0], ["Sb", "4a", 0.0529, 0.3586, 0.4839], ["Sb", "4a", 0.1032, 0.4124, 0.1586], ["Sb", "4a", 0.1545, 0.0928, 0.3188], ["O", "4a", 0.0383, 0.2916, 0.7703], ["O", "4a", 0.0717, 0.0104, 0.8844], ["O", "4a", 0.1165, 0.4905, 0.5859], ["O", "4a", 0.1543, 0.8879, 0.2201], ["O", "4a", 0.1477, 0.7515, 0.8176], ["O", "4a", 0.1847, 0.294, 0.0668], ["O", "4a", 0.2044, 0.1922, 0.428], ["O", "4a", 0.2233, 0.0369, 0.0714], ["O", "4a", 0.2193, 0.4475, 0.9134], ["O", "4a", 0.2268, 0.698, 0.6635], ["H", "4a", 0.1382, -0.0154, 0.111], ["H", "4a", 0.1408, 0.3976, 0.8702], ["S", "4a", 0.1818, 0.7623, 0.244]], "relaxed_in": "r²SCAN", "starting_structure": "a measured one from the Crystallography Open Database"}, "values": {"host_band_gap_eV": 4.65, "stable_charges": null, "transition_levels": [{"charges": "+1/-3", "above_valence_band_eV": null, "below_conduction_band_eV": null}]}, "ground_state": {"method": "r²SCAN", "program": "our DFT code", "energy_above_hull_meV_per_atom": 0, "magnetic_order": "none"}, "notes_on_the_results": {"notes": ["Charges from +3 to −3 were calculated, in a supercell of 136 atoms whose images lie 11.6 Å apart. There, at one mean-value k-point, away from Γ, VASP relaxed 45 defect structures with PBEsol, and then, with r²SCAN, the best at each charge that the defect held. A relaxation stops, often at its first step in the second functional, once it is predicted to gain under 4 meV more in the first or 8 meV in the second, and that gain is counted. One that runs out of steps may have up to 50 meV left. The size correction (after Kumagai and Oba) uses a static permittivity of 13 to 26 by axis. Of three sites it is on the one that is lowest at a charge of −3, by 0.54 and 0.71 eV in PBEsol. Its other charges were started only there, and on another site its levels may differ. Of the four sites that Sb has, only three were calculated.", "VASP then ran HSE06 on four of the defect's structures and on the perfect cell, with the atoms held. Those are the states that were stable in r²SCAN or might become so, and the hybrid hasn't tested any other charge. The valence-band top is the perfect cell's highest level, moved by r²SCAN's step from its k-point to the true top, and the gap of 4.6 eV is HSE06's by our DFT code. These values leave out spin–orbit coupling, which narrows the ground state's gap by 0.04 eV.", "As the Fermi level rises through the gap, the defect's charge seems to go from +1 to −3. (+1/−3) isn't settled: at a charge of 0, its electron might trap itself in so polar a crystal, and no distortion that would trap it was calculated. The charge of +1 may not be stable at all, since the state at a charge of −1 may lie lower. The charge of −3 may not be stable at all, since the state at a charge of 0 may lie lower.", "Counting from the valence-band top, the study from r²SCAN's energies, in the same gap, has (+1/−2) unsettled at 1.43 eV; (−2/−3) at 1.62 eV. That study's energy at a charge of −2 isn't plain r²SCAN's, whose self-interaction tends to spread a carrier. The trapped hole's energy is taken from its orbital, as calculated in the same structure without that carrier. Not all of that study's levels are settled.", "At a charge of −3, its 4 nearest O (at first 1.98 to 2.29 Å away) move by up to 0.6 Å outwards, and one O and one Sb have formed a bond of 2.21 Å. At a charge of +1, one Sb atom nearby moves 2.7 Å, to lie between two empty sites, and then has 4 O at 2.01 to 2.22 Å, while one other Sb atom moves 1.5 Å, and 6 atoms have between them formed 4 O–Sb bonds of 1.90 to 2.22 Å.", "With self-interaction taken out, the study in r²SCAN traps a hole 1.62 eV from the valence-band top, at a charge of −2. Methods can differ by half an eV or more on such a carrier, even on one structure.", "These further numbers aren't settled. By HSE06's own states, at +1, −2 and −3, (+1/−3) lies 1.53 eV above the valence-band top.", "HSE06 often makes so wide a gap too narrow, by a few tenths of an eV or, in the widest, by over 2 eV, so levels may lie further from one edge or both than is given, and one just inside the true gap may be missed."]}, "run_times": {"this_property": ["Our DFT code, HSE06 single point (68 atoms, 6 k-points): 3.9 min on 32 vCPUs (AMD EPYC).", "Our DFT code, r²SCAN single point with band energies (68 atoms, 30 k-points, bands at 4 k-points): 46 s on 16 vCPUs (AMD EPYC).", "Our DFT code, r²SCAN DFPT Γ-point phonons, permittivity and Born charges with their ground state (68 atoms, 8 k-points, further k-points of its own for the field's response): 6.5 min on 16 vCPUs (AMD EPYC).", "pydefect, finite-size charge corrections, 68 runs: 2 to 13 s each on 4 vCPUs, summing to 3.8 min.", "Its runs, timed or not, include those on the perfect crystal, and the semilocal search for the defect's structures."]}}